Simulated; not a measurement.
{"formula": "Ca6Bi2AsP", "space_group": "P2_1/c", "property": "point defect", "of": {"defect": "P vacancy"}, "method": {"name": "r²SCAN+rVV10 supercell at one k-point, searched from several starting structures in PBEsol, corrected for its size, and set against HSE06's band edges", "program": "VASP 6.6.1, with our DFT code for the band edges and the permittivity, and pydefect 0.10.1 for the correction", "known_error": "Seven anion vacancies' levels were 0.6 eV from measured ones on average; formation energies were 0.5 eV off for Schottky and Frenkel pairs, nearly all in halides, and a like calculation of neutral oxygen vacancies was 0.8 eV off."}, "notes": ["Charges from +3 to −1 were calculated, in a supercell of 60 atoms whose images lie 10.9 Å apart. There, at one mean-value k-point, away from Γ, VASP relaxed eleven defect structures with PBEsol, and then, with r²SCAN+rVV10, the best at each charge that the defect held. A relaxation stops, often at its first step in the second functional, once it is predicted to gain under 4 meV more in the first or 8 meV in the second, and that gain is counted. One that runs out of steps may have up to 50 meV left. The size correction (after Kumagai and Oba) uses a static permittivity of 17 to 25 by axis.", "The remaining notes are on the crystal's structure and ground state.", "Without spin–orbit coupling, the gap in r²SCAN+rVV10 of a compound of Pb, Bi or Po can be far wider than the real one, as it is in PbTe and Bi₂Te₃.", "With spin–orbit coupling a gap in r²SCAN+rVV10 is usually too narrow, so it needn't be nearer the real one than the gap without."], "caution": "Some of these results are doubtful; see the notes after them.", "structure": {"cell": {"a": 7.514, "b": 7.875, "c": 13.065, "beta": 125.12}, "sites": [["Ca", "4e", 0.1447, 0.0444, 0.2525], ["Ca", "4e", 0.2504, 0.6944, 0.054], ["Ca", "4e", 0.3635, 0.1993, 0.0547], ["Bi", "4e", 0.2678, 0.0653, 0.7499], ["As", "2a", 0, 0, 0], ["P", "2d", 0.5, 0, 0.5]], "relaxed_in": "r²SCAN+rVV10", "starting_structure": "a calculated one from the Alexandria database"}, "values": {"host_band_gap_eV": 1.37, "stable_charges": [2, 1, 0], "transition_levels": [{"charges": "+2/+1", "above_valence_band_eV": 0.54, "below_conduction_band_eV": 0.82}, {"charges": "+1/0", "above_valence_band_eV": 1.36, "below_conduction_band_eV": 0.01, "kind": "shallow donor"}], "formation_energy_with_fermi_level_at_valence_band_top_eV": {"+3": 0.49, "+2": 0.25, "+1": 0.79, "0": 2.15}, "formation_energy_with_fermi_level_in_mid_gap_eV": 1.48, "growth_for_these_energies": {"favours_the_defect": "most", "chemical_potentials_from_elements_at_0_K_eV": {"P": -1.76}, "in_equilibrium_with": ["the phases into which the crystal would decompose, in its place", "solid Ca₃As₂ from our own calculations", "solid Ca₃BiP from OQMD", "solid Ca₃BiAs from Alexandria", "solid Ca₅Bi₂As (structure by analogy)"]}, "opposite_growth": {"chemical_potentials_from_elements_at_0_K_eV": {"P": -1.33}, "in_equilibrium_with": ["the phases into which the crystal would decompose, in its place", "solid Ca₃BiP from OQMD", "solid Ca₃BiAs from Alexandria", "solid Ca₄As₃ from the Materials Project", "solid Ca₅Bi₄ from our own calculations"], "adds_to_formation_energy_eV": 0.43}, "unpaired_electrons": {"+2": 1, "+1": 0}, "capture_of_a_carrier": {"charge_before": 2, "captures": "electron", "zero_phonon_line_eV": 0.83, "relaxation_energy_eV": 0.31, "mean_phonon_energy_meV": 21, "huang_rhys_factor": 14.5, "classical_barrier_to_nonradiative_capture_eV": 0.21, "emission_peak_if_radiative_eV": 0.51, "emission_width_at_300_K_eV": 0.31}}, "ground_state": {"method": "r²SCAN+rVV10", "program": "our DFT code", "energy_above_hull_meV_per_atom": 6, "magnetic_order": "none"}, "notes_on_the_results": {"notes": ["Aligned by the mean electrostatic potential, HSE06's valence-band top lies 0.14 eV below r²SCAN+rVV10's, and its conduction-band bottom 0.06 eV below r²SCAN+rVV10's, whose gap is 1.28 eV with the supercell's settings. These values leave out spin–orbit coupling, which narrows the ground state's gap by 0.28 eV. Unless it is said below, a deep level stays put while those edges move, so its depth changes by that edge's shift.", "The level (+1/0) is shallow: no deeper state of its electron was found by a search that began in PBEsol, and a hydrogen-like model with a calculated band mass of 0.26 free-electron masses binds it by under 0.01 eV.", "At a charge of +2, with one unpaired electron, its 6 nearest Ca (at first 2.79 to 2.83 Å away) move about 0.05 Å outwards. At a charge of +1, its 6 nearest Ca (at first 2.79 to 2.83 Å away) move by under 0.05 Å on average.", "These energies put the crystal 6 meV per atom above its competing phases of other formulas, which is within the functional's error, so it is taken as level with them, which narrows the chemical potentials' range or fixes them.", "At a charge of +2 the defect can capture an electron from the conduction-band bottom, which frees 0.83 eV. The atoms then move, by 4.1 amu^½ Å in mass-weighted distance, and give 0.31 eV to phonons, so the emission peaks at 0.51 eV. Of that relaxation, 0.11 eV is the correction for the cell's size, mostly for the ions' polarisation beyond it. The motion and its forces are only those within the cell. By the forces that set off that motion, the phonons' mean energy is 21 meV, and so the Huang–Rhys factor is 15. That makes the band 0.19 eV wide at half its height in the cold, and 0.31 eV at 300 K. The two states' parabolas cross 0.21 eV up, which is the classical barrier to capture without light. Any error in HSE06's gap passes into these energies. Stiff modes rule the phonons' mean energy, so the Huang–Rhys factor is a lower bound. In our tests in GaN, this method's emission peaks were 0.15 to 0.9 eV too low.", "No search was made for a distortion that traps its electron on the host's atoms, and one so light is taken to stay free.", "With the Fermi level at the valence-band top, the formation energy is 4.08 eV at a charge of −1. By these runs that charge is never stable, and in a larger cell the defect may not keep it."]}, "run_times": {"this_property": ["Our DFT code, r²SCAN single point (20 atoms, 18 k-points): 19 s on 4 vCPUs (AMD EPYC).", "Our DFT code, r²SCAN single point (20 atoms, 72 k-points): 20 s on 16 vCPUs (AMD EPYC).", "Our DFT code, r²SCAN single point with band energies (20 atoms, 18 k-points, bands at 53 k-points): 23 s on 16 vCPUs (AMD EPYC).", "Our DFT code, r²SCAN single point with band energies (20 atoms, 18 k-points, bands at 5 k-points): 26 s on 4 vCPUs (AMD EPYC).", "Our DFT code, HSE06 single point (20 atoms, 24 k-points): 3.4 min on 32 vCPUs (Intel Xeon).", "Our DFT code, r²SCAN single point with band energies (20 atoms, 36 k-points, bands at 4 k-points): 7 s on 16 vCPUs (AMD EPYC).", "Our DFT code, r²SCAN DFPT Γ-point phonons, permittivity and Born charges with their ground state (20 atoms, 36 k-points, further k-points of its own for the field's response): 4.8 min on 16 vCPUs (Intel Xeon).", "pydefect, finite-size charge corrections, 14 runs: 1 to 3 s each on 4 vCPUs, summing to 27 s.", "Its runs, timed or not, include those on the perfect crystal, and any on an element, but not those behind its hull of competing phases."]}}